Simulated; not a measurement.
{"material": "amorphous Ge₂₆As₅Te₄₄Se₂₅", "family": "infrared chalcogenide glasses", "design": {"base": "Te", "second": "As", "second_percent": 5, "third": "Ge", "third_percent": 26, "fourth": "Se", "fourth_percent": 25}, "nominal_atomic_percent": {"As": 5.0, "Ge": 26.0, "Se": 25.0, "Te": 44.0}, "method": "One cell of this glass, which learned potentials quenched from the melt and DFT then relaxed. One cell's values scatter about the glass's. The melts were cooled under a load, which was chosen to bring six trial glasses near their measured densities. So fast a quench leaves more disorder than a real glass has, and the composition may really crystallise or unmix. VASP then calculated the cells in r²SCAN+rVV10 at one k-point, without spin. A cell counts as relaxed if no force is over 0.15 eV/Å. A learned potential proposes how the ions follow a strain or a field, and directions in which it slides are pinned. That can leave one cell's modulus a fifth too high. The moduli are Voigt's averages, an upper bound. Neighbours are counted within 0.4 Å of the sum of their covalent radii but not across four-membered rings, and their means are over the atoms. The mean bond length averages each kind of bond's median. The formation energy is from the elements' crystals and molecules, whose runs had their own cutoff and k-meshes, with no correction. The electrons' responses are plain r²SCAN's. The spectrum is of independent electrons on a finer mesh, with the empty bands raised by HSE06's shift. Tauc's line is fitted where α is 100,000 to 400,000 per cm. The index is at 1550 nm, from that spectrum alone. The index leaves out the defects' absorption, below the Tauc gap or under 0.25 eV in r²SCAN. A nearly gapless cell's index can be a fifth from the others'.", "check_against_measurements": {"summary": "Against measurements on chalcogenide films and glasses, this method's mean error, and its root-mean-square error in a change, were: density 3% low and 4% (32 cases, and 1 with no value); Young's modulus 14% low and 20% (32 cases); index 7% high and 11% (18 cases); dielectric constant κ 4% high and 24% (8 cases, and 2 with no value); Tauc gap 22% low and 29% (27 cases). Over amorphous materials of all sorts, they were 1% high and 2% for 50 bond lengths, and 1% high and 13% for 53 coordination numbers. Between like materials the Tauc gap did no better than predicting no change. There were too few cases to judge dielectric constant κ. No formation energy or thermal conductivity was compared.", "properties": {"density": {"bar": "met", "least_change_taken_as_resolved": "10%"}, "Young's modulus": {"bar": "missed, with an error in a change of 20%, against a bar of 13% and 44% for predicting no change", "least_change_taken_as_resolved": "22%"}, "refractive index": {"bar": "missed, with an error in a change of 11%, against a bar of 3.5% and 22% for predicting no change", "least_change_taken_as_resolved": "13%"}, "mean bond length": {"bar": "missed, with an error in a change of 2.7% among films, against a bar of 2% and 22% for predicting no change", "least_change_taken_as_resolved": "4%"}, "mean coordination number": {"bar": "missed, with an error in a change of 13% (15% among films), against a bar of 10% and 69% for predicting no change", "least_change_taken_as_resolved": "17%"}}, "failed": {"Tauc gap, between like materials": "an error in a change of 29%, against a bar of 9% and 24% for predicting no change"}}, "atoms_in_the_cell": {"As": 6, "Ge": 26, "Se": 25, "Te": 44}, "density_g_per_cm3": 5.003, "youngs_modulus_gpa": 22.064, "mean_coordination": 2.693, "mean_bond_length_angstrom": 2.569, "formation_energy_ev_per_atom": -0.022, "static_dielectric_constant": 18.778, "refractive_index": 3.621, "tauc_gap_ev": 0.795, "bulk_modulus_gpa": 15.24, "shear_modulus_gpa": 8.765, "electronic_dielectric_constant": 11.373, "hse06_gap_between_levels_at_gamma_ev": 0.987, "failures": [], "structure_from_the_learned_potential": {"cubic_cell_side_angstrom": 14.86, "positions_angstrom": {"As": [[14.307, 8.476, 1.275], [8.245, 4.358, 3.216], [3.767, 12.835, 1.821], [6.312, 12.498, 12.414], [6.529, 1.179, 12.842], [8.467, 4.275, 5.701]], "Ge": [[2.147, 4.825, 3.216], [12.669, 10.136, 2.042], [14.051, 12.435, 11.18], [3.995, 1.556, 0.861], [3.52, 7.571, 8.644], [8.528, 3.569, 8.823], [2.515, 2.367, 12.061], [5.139, 9.904, 0.084], [13.564, 14.498, 13.873], [9.946, 6.768, 9.621], [2.994, 4.769, 9.829], [12.104, 13.551, 2.407], [9.301, 2.863, 0.193], [1.134, 9.242, 11.347], [2.307, 1.644, 8.631], [7.141, 7.645, 2.657], [3.727, 5.957, 0.314], [9.95, 4.693, 12.019], [14.513, 0.002, 10.514], [8.082, 13.822, 7.056], [6.643, 12.355, 10.007], [5.763, 2.921, 14.428], [8.351, 0.921, 5.552], [14.611, 7.442, 3.523], [4.327, 13.213, 7.235], [11.857, 13.457, 6.825]], "Se": [[6.544, 7.949, 0.356], [1.809, 9.17, 8.992], [2.025, 6.993, 4.148], [4.323, 12.301, 9.423], [2.774, 5.537, 7.593], [2.043, 0.081, 10.555], [12.605, 12.5, 13.063], [5.751, 6.253, 4.134], [12.191, 0.501, 0.786], [10.119, 2.519, 5.937], [4.215, 2.714, 10.039], [1.325, 11.573, 11.848], [0.963, 14.2, 14.521], [10.707, 10.256, 0.782], [9.233, 6.494, 2.715], [11.142, 3.786, 13.841], [13.461, 1.336, 12.208], [7.529, 4.459, 0.053], [4.265, 4.367, 13.292], [6.271, 12.69, 5.966], [13.929, 12.149, 1.931], [7.683, 14.39, 9.327], [4.245, 6.602, 10.71], [3.855, 0.624, 6.989], [1.031, 4.143, 10.939]], "Te": [[14.225, 9.135, 5.438], [5.191, 9.187, 7.379], [11.196, 6.164, 6.18], [2.63, 9.482, 0.726], [13.99, 6.011, 13.052], [13.605, 4.661, 5.96], [8.265, 14.848, 3.157], [1.184, 5.028, 0.827], [4.277, 14.707, 13.779], [1.241, 1.979, 0.198], [4.169, 0.21, 3.091], [13.136, 5.291, 3.302], [11.373, 8.187, 7.997], [11.33, 0.198, 8.799], [14.134, 12.259, 7.274], [6.227, 11.994, 1.207], [7.44, 9.818, 3.972], [13.804, 1.402, 8.429], [8.562, 11.769, 13.443], [0.462, 13.814, 5.085], [12.924, 10.794, 9.558], [9.78, 12.342, 2.316], [4.682, 4.392, 2.61], [7.682, 3.623, 11.435], [7.87, 10.116, 9.486], [3.976, 11.028, 3.795], [12.49, 0.106, 4.668], [2.689, 7.978, 13.207], [11.758, 9.765, 4.445], [1.372, 2.797, 4.693], [11.148, 4.406, 9.666], [9.812, 11.926, 6.626], [7.538, 6.185, 8.822], [14.648, 1.731, 2.654], [9.892, 7.313, 12.152], [8.647, 0.464, 14.209], [7.479, 8.003, 6.246], [12.472, 6.841, 0.369], [9.933, 10.989, 11.126], [6.417, 2.61, 5.998], [13.552, 8.249, 11.428], [5.058, 10.183, 12.345], [10.35, 2.932, 2.583], [2.407, 11.837, 5.936]]}}, "structure_relaxed_by_dft": {"cubic_cell_side_angstrom": 14.88, "positions_angstrom": {"As": [[14.316, 8.443, 1.366], [8.354, 4.289, 3.109], [3.815, 12.895, 1.735], [6.636, 12.264, 12.586], [6.553, 0.956, 12.787], [8.538, 4.39, 5.568]], "Ge": [[2.315, 4.98, 3.19], [12.681, 10.094, 2.188], [14.118, 12.544, 11.221], [4.094, 1.352, 0.643], [3.324, 7.676, 8.654], [8.567, 3.236, 8.787], [2.491, 2.313, 11.897], [5.091, 9.863, 0.122], [13.641, 14.581, 13.932], [9.558, 6.7, 9.742], [2.949, 4.807, 9.785], [12.124, 13.549, 2.339], [9.355, 2.692, 0.174], [0.964, 9.36, 11.434], [2.322, 1.719, 8.474], [7.213, 7.698, 2.786], [3.829, 6.013, 0.193], [9.824, 4.58, 12.041], [14.539, 0.067, 10.515], [8.09, 13.904, 7.165], [6.577, 12.332, 10.097], [5.731, 2.798, 14.239], [8.371, 0.981, 5.65], [14.787, 7.523, 3.637], [4.333, 13.215, 7.276], [11.935, 13.502, 6.823]], "Se": [[6.538, 7.943, 0.496], [1.566, 9.238, 9.045], [2.233, 7.14, 4.156], [4.261, 12.409, 9.525], [2.684, 5.61, 7.563], [2.047, 0.103, 10.372], [12.593, 12.667, 13.045], [5.894, 6.245, 4.269], [12.245, 0.555, 0.808], [10.113, 2.627, 6.136], [4.222, 2.782, 9.954], [1.299, 11.65, 12.071], [0.995, 14.248, 14.642], [10.732, 10.157, 0.91], [9.259, 6.49, 2.631], [11.123, 3.652, 13.768], [13.652, 1.423, 12.287], [7.519, 4.234, 0.009], [4.28, 4.359, 13.209], [6.307, 12.762, 6.014], [13.952, 12.116, 1.938], [7.689, 14.368, 9.466], [4.108, 6.69, 10.691], [3.914, 0.616, 6.923], [0.998, 4.104, 10.865]], "Te": [[14.412, 9.265, 5.514], [4.939, 9.202, 7.257], [11.137, 6.149, 6.538], [2.554, 9.488, 0.723], [13.771, 6.114, 13.129], [13.709, 5.097, 6.413], [8.368, 0.001, 3.289], [1.269, 5.095, 0.826], [4.246, 14.493, 13.611], [1.382, 2.052, 0.132], [4.257, 0.249, 2.987], [13.359, 5.341, 3.682], [10.861, 8.345, 8.191], [11.283, 0.223, 8.778], [14.353, 12.524, 7.219], [6.256, 11.919, 1.221], [7.613, 9.802, 4.196], [13.667, 1.559, 8.555], [8.962, 11.173, 13.079], [0.325, 14.098, 4.946], [13.235, 10.878, 9.506], [9.816, 12.318, 2.325], [4.795, 4.553, 2.436], [7.644, 3.35, 11.417], [7.666, 10.152, 9.172], [4.147, 11.204, 3.766], [12.493, 0.136, 4.612], [2.55, 8.058, 13.191], [11.867, 9.669, 4.622], [1.7, 2.823, 4.552], [11.031, 4.499, 9.668], [9.843, 12.001, 6.628], [7.297, 5.776, 8.733], [0.02, 1.857, 2.608], [9.396, 7.148, 12.307], [8.598, 0.285, 14.303], [7.26, 7.847, 6.348], [12.469, 6.731, 0.625], [9.962, 10.994, 10.492], [6.47, 2.776, 6.062], [13.377, 8.389, 11.575], [5.087, 10.137, 12.406], [10.558, 3.097, 2.472], [2.477, 11.825, 5.936]]}}, "run_times": ["melt and quench on a learned NEP in LAMMPS, and an anneal on PET-MAD-S 1.6, 6 runs (99 to 101 atoms): 901 to 1,135 s each on 4 vCPUs (AMD EPYC).", "r²SCAN+rVV10 relaxation in VASP, 6 runs (99 to 101 atoms): 585 to 2,049 s each on 16 vCPUs (AMD EPYC, Intel Xeon).", "r²SCAN response to a field in VASP, with no result: 107 s on 16 vCPUs (AMD EPYC).", "r²SCAN+rVV10 elastic constants in VASP, 6 runs (99 to 101 atoms): 821 to 1,575 s each on 16 vCPUs (AMD EPYC, Intel Xeon).", "HSE06 levels in VASP, 4 runs (99 to 101 atoms): 235 to 271 s each on 16 vCPUs (AMD EPYC).", "r²SCAN optical spectrum in VASP, 4 runs (99 to 101 atoms): 441 to 905 s each on 16 vCPUs (AMD EPYC, Intel Xeon).", "r²SCAN response to a field in VASP, 3 runs (99 to 101 atoms): 1,669 to 3,100 s each on 16 vCPUs (Intel Xeon).", "r²SCAN+rVV10 force constants in VASP, 3 runs (99 to 101 atoms): 530 to 949 s each on 16 vCPUs (AMD EPYC, Intel Xeon)."]}